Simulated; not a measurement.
{"formula": "YPd4Cu3", "space_group": "P4/mmm", "property": "plasma frequency and Fermi velocity", "method": {"name": "r²SCAN", "program": "The DFT code and BoltzTraP2 26.3.1", "known_error": "In our tests on 28 metals, its plasma frequencies missed the measured ones by 13% in the median and were mostly too high, most of all in the magnets Fe and FeSn, at 1.7 and 2.6 times the measured."}, "notes": ["BoltzTraP2 interpolated the bands from 390 irreducible k-points. The sums over the Fermi surface are at 300 K, without spin–orbit coupling. The plasma frequency is Drude's, unscreened. All electrons are taken to have one mean free path λ, which isn't calculated. Correlations that make electrons heavier are left out."], "structure": {"cell": {"a": 4.139, "c": 6.987}, "sites": [["Y", "1a", 0, 0, 0], ["Pd", "4i", 0, 0.5, 0.2747], ["Cu", "1b", 0, 0, 0.5], ["Cu", "1c", 0.5, 0.5, 0], ["Cu", "1d", 0.5, 0.5, 0.5]], "relaxed_in": "r²SCAN", "starting_structure": "a calculated one from the Alexandria database"}, "values": {"plasma_frequency_eV": 4.22, "rms_fermi_velocity_1e5_m_per_s": 5.69, "resistivity_times_mean_free_path_1e-16_ohm_m2": 16.7, "lowest_plasma_frequency_eV": 4.13, "highest_plasma_frequency_eV": 4.4, "resistivity_times_mean_free_path_along_best_axis_1e-16_ohm_m2": 15.4, "resistivity_times_mean_free_path_along_worst_axis_1e-16_ohm_m2": 17.5}, "ground_state": {"method": "r²SCAN", "program": "dft", "energy_above_hull_meV_per_atom": 86, "magnetic_order": "none"}, "notes_on_the_results": {"notes": ["The plasma frequency is 4.13 eV in the ab plane and 4.40 along c, with a root mean square of 4.22. On their own k-mesh, these sums have 0.31 states per eV and atom at the Fermi level.", "The resistivity times λ is 17.5 × 10⁻¹⁶ Ω m² in the ab plane and 15.4 along c, with a harmonic mean of 16.7."]}, "run_times": {"this_property": ["r²SCAN single point with band energies, 2 runs (8 atoms, 384 k-points): 29 s (bands at 75 k-points) and 36 s (bands at 168 k-points) on 4 vCPUs (Intel Xeon).", "r²SCAN single point with band energies, 3 runs (8 atoms, 384 k-points): from 8 s (bands at 320 k-points) to 17 s (bands at 390 k-points) on 16 vCPUs, summing to 38 s.", "BoltzTraP2, band interpolation and Boltzmann transport, 3 runs (8 atoms, 4 bands): from 9 s (75 irreducible k-points) to 13 s (168 irreducible k-points) on 4 vCPUs (Intel Xeon), summing to 32 s.", "Together these used 17 vCPU-minutes."]}}